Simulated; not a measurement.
{"film": "amorphous In–Zn oxide (In:Zn = 1:2)", "defect": "an oxygen vacancy", "method": "Plane-wave PAW DFT in VASP 6.6.1, with the potentials In_d, Ga_d_GW, Zn, O and H, at 450 eV, in a periodic amorphous cell of about 72 metal atoms, made self-consistent at the one k-point (¼, ¼, ¼). Each run begins with a rough one in PBEsol, which in a charged cell gives a BRMIX warning, as it starts from neutral atoms. Every run is a single point at a structure that r²SCAN relaxed in our DFT code, in a cell that a learned potential had quenched. A defect's structure is a minimum from a search about one site. It needn't be the lowest there, nor its charge the stable one. The cell has one defect for about 100 O, and a uniform background cancels any charge. Its O are matched to the perfect film's by the least movement, which also names any vacant site, and a distance from the defect is from the nearest of that site and its H. The O K edge is the absorption of X-rays by one O's 1s electron, in the dipole approximation, as the mean of three polarisations. The cell is made self-consistent, without spin, with a whole 1s electron or half of one taken from that O and from the cell, in the meta-GGA r²SCAN or LAK. With that density held, the empty levels are found at four special k-points. A line's energy is its level, plus the cost in total energy of the whole hole in the same functional, plus one constant for each method, which puts crystalline ZnO's highest peak at 537.6 eV, the median of seven published spectra, which span 1.1 eV. Lines are Gaussians, 1 eV wide at half height, and there are no vibrations or excitations of a second electron. Everything is for 528 to 548 eV. The edge is where the cross-section first reaches 0.25 Mb, the mean energy is weighted by it, and a peak is a maximum that stands out by 3% of the highest. An initial-state shift is the depth of r²SCAN's 1s level with no hole, less the mean in the perfect cell. For that, the levels of the half of the atoms that lie furthest from the defect are aligned with the perfect cell's. The O is the hydroxyl's, or at a vacancy the one within 4 Å whose level the vacancy changes most, up or down. It's compared with the O at the same site of the perfect film. A film's spectrum would be the mean over all its O. The initial-state shifts aren't corrected for the charged defect's periodic images or background. In, Ga and Zn count as bonded to O within 2.65, 2.35 and 2.5 Å, and to H within 2.45, 2.2 and 2.25, and H to O within 1.3.", "film's_making": "The film is modelled by 7 cubic, periodic and stoichiometric cells of 156 atoms, with no surface and no hydrogen of their own. A learned potential cooled each from a melt, at 10 K/ps from 1,900 to 700 K, at no pressure. 1 more of this film's cells was dropped for beginning to crystallise. r²SCAN relaxed the cells to zero pressure, though a cube keeps a shear stress of about 1 GPa, and aged them: it put a vacancy (neutral, and +2) or a proton at each O, or a hydride beside each metal atom, relaxed, undid that and relaxed again, and kept any form that was over 0.04 eV lower with no O–O or metal–metal bond. A wider search can still find lower ones. A sputtered or ALD film isn't made so, and its structure may differ.", "known_errors": "At three sites in r²SCAN with a whole hole, a 3×3×3 mesh in place of the four k-points changed the cross-section by 1% on average, and moved the edge and peaks by at most 0.1 eV, though a faint peak can come or go. No larger cell was tried, and no second code has repeated a spectrum.", "lab_check": "Six measured peaks of crystalline β-Ga₂O₃, In₂O₃ and Mg(OH)₂ were compared with our nearest ones. On the scale that we had fixed beforehand, from the highest peaks of ZnO and MgO, r²SCAN's with a whole hole were 1.0 eV off on average, or 30% of the peaks' spacing, which misses our bar of 15%. That matched different peaks of MgO, so after seeing the spectra we set the scale here on ZnO alone. On it the miss is 0.5 eV (15%) with a whole hole in either functional, which is no fresh test. Half a hole does as well on the oxides, but gives no separate first peak in the hydroxide. The heights weren't checked, and we found no measured spectrum of a film like these or of a defect.", "series": "O K edges: oxygen vacancies in amorphous In–Zn oxide (In:Zn = 1:2)", "cell": {"name": "cell 2, site 96", "atoms_with_no_defect": "In24 Zn48 O84", "side_Å": 12.53, "film's_density_g/cm³": 6.17}, "charge": "+2", "metals_about_the_vacant_site_in_the_perfect_film": "In4", "atoms_within_4_Å_of_the_defect_or_described_below,_by_their_numbers_in_this_cell,_xyz_in_Å": "the vacant site: 0.00 0.00 0.00; O 83: -1.13 1.61 -0.64; O 131: 1.74 -0.05 -1.50; O 140: 0.14 -0.20 2.34; In 15: -1.76 0.90 1.30; In 18: -0.12 -1.96 1.36; In 8: 0.81 2.29 -0.51; O 92: -2.06 -1.20 0.70; In 6: 0.70 -1.81 -1.82; O 122: 2.19 1.55 0.83; O 104: 1.34 -2.51 0.10; Zn 53: 3.02 -0.07 -0.13; In 17: -1.11 1.38 -2.80; O 114: -0.38 -0.61 -3.25; O 74: -0.67 2.55 2.17; In 3: 1.32 1.74 2.71; O 75: -1.05 -2.91 -1.65; O 123: 0.92 2.32 -2.58; O 129: -3.02 0.16 -2.15; Zn 61: -3.69 -0.75 -0.45; In 5: -2.33 -1.73 -2.71", "about_this_form": ["This form is a minimum in r²SCAN, but not in HSE06. Relaxing it in HSE06 in our DFT code led to another structure, with a move of 0.6 Å and a formation energy about 0.1 eV lower. All values here, HSE06's included, are at r²SCAN's structure."], "O": "atom 92", "is": "the most changed O within 4 Å", "neighbours_(and_how_many_O_each_metal_has)": "Zn at 2.04 Å (4 O), Zn at 2.08 Å (4 O), In at 2.19 Å (4 O), In at 2.20 Å (6 O)", "from_the_defect_Å": 2.49, "in_the_perfect_film": "Zn at 2.01 Å (4 O), Zn at 2.03 Å (4 O), In at 2.21 Å (6 O), In at 2.23 Å (5 O)", "moved_from_there_Å": 0.24, "initial-state_shift_in_r²SCAN_eV": 0.4, "of_which_the_change_from_the_perfect_film_eV": 0.36, "absorption_in_the_perfect_film": {"cross-section_in_Mb_at_every_0.5_eV_from_528_eV": {"r²SCAN, whole hole": "0.00 0.00 0.00 0.00 0.01 0.04 0.13 0.34 0.75 1.02 0.99 0.88 0.77 0.70 0.63 0.59 0.57 0.55 0.54 0.58 0.65 0.66 0.61 0.58 0.54 0.51 0.47 0.44 0.43 0.41 0.41 0.44 0.47 0.45 0.41 0.39 0.40 0.41 0.43 0.45 0.42", "r²SCAN, half a hole": "0.00 0.00 0.00 0.01 0.04 0.09 0.20 0.42 0.71 0.94 1.06 1.01 0.91 0.82 0.78 0.74 0.70 0.67 0.68 0.74 0.77 0.74 0.74 0.71 0.67 0.61 0.56 0.54 0.52 0.49 0.51 0.55 0.55 0.50 0.46 0.46 0.47 0.50 0.52 0.51 0.45", "LAK, whole hole": "0.00 0.00 0.00 0.00 0.01 0.05 0.14 0.37 0.78 1.01 0.98 0.87 0.75 0.68 0.60 0.56 0.55 0.53 0.51 0.55 0.62 0.63 0.60 0.57 0.52 0.49 0.44 0.41 0.41 0.40 0.40 0.44 0.46 0.45 0.41 0.39 0.39 0.41 0.42 0.43 0.41"}, "peaks_in_eV_(and_Mb)": {"r²SCAN, whole hole": "532.6 (1.03), 538.3 (0.67), 544.0 (0.47)", "r²SCAN, half a hole": "533.1 (1.06), 537.9 (0.77), 543.7 (0.56), 547.2 (0.52)", "LAK, whole hole": "532.6 (1.02), 538.3 (0.64), 544.0 (0.46)"}, "edge_eV": {"r²SCAN, whole hole": 531.34, "r²SCAN, half a hole": 531.15, "LAK, whole hole": 531.29}, "mean_energy_eV": {"r²SCAN, whole hole": 538.51, "r²SCAN, half a hole": 538.59, "LAK, whole hole": 538.47}}, "absorption_with_the_defect": {"cross-section_in_Mb_at_every_0.5_eV_from_528_eV": {"r²SCAN, whole hole": "0.00 0.00 0.00 0.00 0.01 0.03 0.09 0.25 0.58 0.88 0.96 1.00 1.04 0.97 0.82 0.71 0.65 0.61 0.56 0.54 0.58 0.63 0.63 0.56 0.53 0.49 0.44 0.43 0.43 0.41 0.38 0.37 0.37 0.34 0.30 0.28 0.30 0.30 0.29 0.31 0.36", "r²SCAN, half a hole": "0.00 0.00 0.00 0.00 0.02 0.07 0.16 0.34 0.59 0.74 0.88 1.10 1.20 1.10 0.97 0.90 0.84 0.81 0.72 0.69 0.74 0.79 0.74 0.70 0.67 0.61 0.56 0.56 0.55 0.49 0.46 0.47 0.45 0.38 0.33 0.33 0.33 0.32 0.33 0.39 0.41", "LAK, whole hole": "0.00 0.00 0.00 0.00 0.01 0.03 0.10 0.27 0.60 0.88 0.97 1.04 1.05 0.92 0.76 0.67 0.62 0.58 0.53 0.52 0.57 0.60 0.61 0.54 0.51 0.48 0.43 0.41 0.41 0.40 0.38 0.38 0.37 0.33 0.28 0.27 0.29 0.29 0.28 0.30 0.35"}, "peaks_in_eV_(and_Mb)": {"r²SCAN, whole hole": "533.9 (1.04), 538.8 (0.64)", "r²SCAN, half a hole": "533.9 (1.20), 538.5 (0.79)", "LAK, whole hole": "533.8 (1.06), 538.8 (0.61)"}, "edge_eV": {"r²SCAN, whole hole": 531.5, "r²SCAN, half a hole": 531.28, "LAK, whole hole": 531.46}, "mean_energy_eV": {"r²SCAN, whole hole": 538.02, "r²SCAN, half a hole": 538.16, "LAK, whole hole": 537.98}}, "change_from_the_perfect_film_eV": {"edge": {"r²SCAN, whole hole": 0.16, "r²SCAN, half a hole": 0.13, "LAK, whole hole": 0.17}, "mean energy": {"r²SCAN, whole hole": -0.49, "r²SCAN, half a hole": -0.43, "LAK, whole hole": -0.5}}, "run_times": ["r²SCAN ground state, with core levels and field gradients, in VASP, 2 runs (155 to 156 atoms): 508 to 802 s each on 16 vCPUs (AMD EPYC, Intel Xeon).", "r²SCAN single point with a core hole, and its absorption at that density, in VASP, 2 runs (155 to 156 atoms): 1,592 to 2,263 s each on 16 vCPUs (AMD EPYC).", "r²SCAN single point with half a core hole, and its absorption at that density, in VASP, 2 runs (155 to 156 atoms): 1,072 to 1,672 s each on 16 vCPUs (AMD EPYC, Intel Xeon).", "LAK single point with a core hole, and its absorption at that density, in VASP, 2 runs (155 to 156 atoms): 1,220 to 2,289 s each on 16 vCPUs (AMD EPYC, Intel Xeon).", "LAK ground state, with core levels and field gradients, in VASP, 2 runs (155 to 156 atoms): 753 to 824 s each on 16 vCPUs (AMD EPYC, Intel Xeon)."]}